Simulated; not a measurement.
{"formula": "ZnSnO3", "space_group": "R-3", "property": "point defect", "of": {"defect": "F on O's site"}, "method": {"name": "HSE06 supercell at one k-point, with the atoms held where r²SCAN left them after a search in PBEsol, and corrected for its size", "program": "VASP 6.6.1, with our DFT code for the band gap and the permittivities, and pydefect 0.10.1 for the correction", "known_error": "Twenty donors' levels were 0.13 eV from measured ones on average, but the eight deeper than 0.1 eV were 0.3 off and the worst 1.2."}, "notes": ["Charges from +1 to −1 were calculated, in a supercell of 80 atoms whose images lie 10.6 Å apart. There, at one mean-value k-point, away from Γ, VASP relaxed eleven defect structures with PBEsol, and then, with r²SCAN, the best at each charge that the defect held. A relaxation stops, often at its first step in the second functional, once it is predicted to gain under 4 meV more in the first or 8 meV in the second, and that gain is counted. One that runs out of steps may have up to 50 meV left. The size correction (after Kumagai and Oba) uses a static permittivity of 11.8 to 17.7 by axis.", "Only the nearest neighbours are listed, so longer bonds may be left out.", "The remaining notes are on the crystal's structure and ground state.", "A real form can lie above another if it is made at high pressure or temperature. DFT can also misrank two forms, as r²SCAN puts rutile above anatase, and hcp Co above bcc.", "The gap of an oxide of Zn, Cd, In or tetravalent Sn in r²SCAN is often half the real one."], "caution": "Some of these results are doubtful; see the notes after them.", "structure": {"cell": {"a": 5.3, "c": 14.058}, "sites": [["Zn", "6c", 0, 0, 0.1351], ["Sn", "6c", 0, 0, 0.3503], ["O", "18f", 0.0074, 0.3061, 0.2519]], "relaxed_in": "r²SCAN", "starting_structure": "a calculated one from the Materials Project"}, "values": {"host_band_gap_eV": 3.35, "stable_charges": [1, 0], "transition_levels": [{"charges": "+1/0", "above_valence_band_eV": 3.34, "below_conduction_band_eV": 0.02, "kind": "shallow donor"}]}, "ground_state": {"method": "r²SCAN", "program": "our DFT code", "energy_above_hull_meV_per_atom": 55, "magnetic_order": "none"}, "notes_on_the_results": {"notes": ["VASP then ran HSE06 on two of the defect's structures and on the perfect cell, with the atoms held. Those are the states that were stable in r²SCAN or might become so, and the hybrid hasn't tested any other charge. The valence-band top is the perfect cell's highest level, moved by r²SCAN's step from its k-point to the true top, and the gap of 3.4 eV is HSE06's by our DFT code. These values leave out spin–orbit coupling, which hardly changes the ground state's gap.", "As the Fermi level rises through the gap, the defect's charge goes from +1 to 0. (+1/0) is shallow: no deeper state of its electron was found, and a hydrogen-like model with a calculated band mass of 0.23 free-electron masses binds it by roughly 0.017 eV. No negative state was found to be stable in the gap.", "Counting from the valence-band top, the study from r²SCAN's energies, in the same gap, has (+1/0) shallow, about 0.017 eV from the conduction-band bottom by a hydrogen-like model.", "At a charge of +1, it has 2 Sn at 2.12 to 2.29 Å and 2 Zn at 2.21 to 2.51 Å, where O had 2 Zn at 2.03 to 2.29 Å and 2 Sn at 2.04 to 2.12 Å.", "In HSE06 some of the charge is in a band at a charge of 0, so that state is left out.", "At a charge of −1 the extra electrons spread widely from each of the search's usual starting structures that settled in PBEsol, whose conduction band lies too low. So four distorted starting structures were relaxed again at a k-point where that band lies 0.84 eV higher. The lowest structure that kept those electrons localised was relaxed in r²SCAN at the usual k-point, and kept them there too.", "These further numbers aren't settled. A state at a charge of 0 isn't counted, since some of the charge is in a band. If it is counted, then by HSE06's own states, at +1 and 0, (+1/0) lies 0.77 eV inside the conduction band. The energy of so spread an electron depends on the cell. At its one k-point, the perfect crystal's lowest empty level lies 1.10 eV above the conduction-band bottom, and the electron gains up to 0.14 eV by exchange with itself.", "A shallow level's depth isn't the hybrid's own, since the model takes its mass and permittivity from the study in r²SCAN. HSE06 often makes so wide a gap too narrow, by a few tenths of an eV or, in the widest, by over 2 eV, so levels may lie further from one edge or both than is given, and one just inside the true gap may be missed.", "The remaining notes are on the crystal's structure and ground state.", "Another structure of this formula, one from the Materials Project in space group R3c, lies 23 meV per atom below the crystal."]}, "run_times": {"this_property": ["Our DFT code, r²SCAN single point (10 atoms, 98 k-points): 5 s on 4 vCPUs (AMD EPYC).", "Our DFT code, HSE06 single point with band energies (10 atoms, 98 k-points, bands at 1 k-point): 27 s on 16 vCPUs (AMD EPYC).", "Our DFT code, r²SCAN single point with band energies (10 atoms, 196 k-points, bands at 4 k-points): 8 s on 4 vCPUs (AMD EPYC).", "Our DFT code, r²SCAN DFPT Γ-point phonons, permittivity and Born charges with their ground state (10 atoms, 5×5×5 k-mesh, further k-points of its own for the field's response): 19 s on 16 vCPUs (AMD EPYC).", "pydefect, finite-size charge corrections, 14 runs: 2 to 3 s each on 4 vCPUs, summing to 35 s.", "Its runs, timed or not, include those on the perfect crystal, and the semilocal search for the defect's structures."]}}